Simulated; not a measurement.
{"formula": "HfS3", "space_group": "P2_1/m", "property": "core-level shift in X-ray photoemission", "of": {"line": "S 2p", "reference": "2H-TaS₂, in space group 194"}, "method": {"name": "r²SCAN without spin–orbit coupling, with a core electron taken out of one atom in a supercell of 32 atoms, and the valence electrons relaxed (ΔSCF). Our own script subtracts the reference crystal's result", "program": "VASP 6.6.1, with our DFT code and pydefect 0.10.1 for a charged supercell's images", "known_error": "In our tests on 31 lines of mostly covalent crystals with a gap and no oxygen or halogen, it missed the measured shifts by 0.3 eV on average, usually too high, and by about 0.9 in diamond, AlN and ZnS, while in ionic oxides most shifts were about 1 eV too high."}, "notes": ["The hole leaves the supercell charged. The screening part includes a correction of +0.35 eV for its periodic images, with the electrons' permittivity of 5.2 to 7.8 that our DFT code gives in r²SCAN.", "Counted from the valence band's top, as the known error's measurements of such crystals are too, a shift tells as much of that top as of the atom's charge. Counted from the Fermi level, as most spectra are, the line would lie higher by up to that top's real distance from the conduction band. The top is r²SCAN's, whose error differs between kinds of state, so a small shift between two crystals with unlike tops may be the functional's.", "The sites of S are numbered as the structure lists them, and a value without a site is the mean over its atoms.", "A positive shift is a higher binding energy than the reference's. The initial-state part is from the level's depth in the ground state, and the screening part is positive where the hole is screened less well than in the reference. Satellites, vibrations and surfaces are left out.", "The level's depth is from the crystal's own cell, and the screening part from two runs of the supercell with the same settings, with the hole and without. There the hole's atom is a species of its own, and the others may have softer PAW files.", "The reference was calculated at its measured structure.", "The remaining notes are on the crystal's structure and ground state.", "The gap in r²SCAN+rVV10 is typically 20 to 30% too narrow, by our tests."], "values": {"binding_energy_from_the_valence_band_top_eV": 161.32, "binding_energy_shift_eV": 0.51, "initial_state_part_eV": -0.15, "screening_part_eV": 0.66, "binding_energy_from_the_valence_band_top_by_site_eV": {"S1": 161.69, "S2": 161.68, "S3": 160.58}, "binding_energy_shift_by_site_eV": {"S1": 0.88, "S2": 0.87, "S3": -0.23}, "initial_state_part_by_site_eV": {"S1": 0.2, "S2": 0.19, "S3": -0.85}, "screening_part_by_site_eV": {"S1": 0.68, "S2": 0.68, "S3": 0.62}, "counted_from": "the valence band's top", "reference_counted_from": "the Fermi level"}, "structure": {"cell": {"a": 5.104, "b": 3.596, "c": 8.987, "beta": 97.43}, "sites": [["Hf", "2e", 0.215, 0.25, 0.3453], ["S", "2e", 0.0301, 0.25, 0.8276], ["S", "2e", 0.6232, 0.25, 0.8301], ["S", "2e", 0.7377, 0.25, 0.4467]], "relaxed_in": "r²SCAN+rVV10", "starting_structure": "a calculated one from the Materials Project"}, "ground_state": {"method": "r²SCAN+rVV10", "program": "our DFT code", "energy_above_hull_meV_per_atom": 0, "magnetic_order": "none"}, "run_times": {"this_property": ["Our DFT code, r²SCAN DFPT permittivity and Born charges with their ground state (8 atoms, 120 k-points, 120-point k-mesh for the density and further k-points of its own for the field's response): 24 s on 16 vCPUs (AMD EPYC).", "pydefect, image-charge correction: 2 s on 4 vCPUs (AMD EPYC).", "Its runs, timed or not, include those on its reference."]}}